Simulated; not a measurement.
{"formula": "BaSrPbBr6", "space_group": "P-31c", "property": "electric field gradients and quadrupole couplings", "method": {"name": "r²SCAN+rVV10", "program": "dft", "known_error": "In our tests on 74 crystals, 83 quadrupole couplings of various elements lay typically 10% from the measured ones, and within 25% four times in five, though small ones can be far off."}, "notes": ["The gradients are for atoms at rest. Vzz is the tensor's principal value of largest size. A coupling is the size of eQVzz/h, for the isotope's tabulated quadrupole moment Q (Stone, IAEA, INDC(NDS)-0833, 2021).", "Spin–orbit coupling is left out, which can move the gradients at and beside Pb. In our tests it moved some heavy elements' by next to nothing, and Bi's in Bi₂Se₃ by over half.", "We haven't compared a gradient at Pb with measurement, so the known error doesn't cover it.", "The remaining notes are on the crystal's structure and ground state.", "Without spin–orbit coupling, the gap in r²SCAN+rVV10 of a halide of Tl or Pb is typically about 10% too narrow.", "With spin–orbit coupling a gap in r²SCAN+rVV10 is usually too narrow, so it needn't be nearer the real one than the gap without."], "caution": "Some of these results are doubtful; see the notes after them.", "structure": {"cell": {"a": 7.737, "c": 13.553}, "sites": [["Ba", "2b", 0, 0, 0], ["Sr", "2c", "1/3", "2/3", 0.25], ["Pb", "2d", "2/3", "1/3", 0.25], ["Br", "12i", 0.0012, 0.3531, 0.6253]], "relaxed_in": "r²SCAN+rVV10", "starting_structure": "a calculated one from the Alexandria database"}, "values": {"sites": {"Ba": {"Vzz_1e21_V_per_m2": 2.6, "asymmetry": 0.0, "isotope": "137Ba", "quadrupole_coupling_size_MHz": 14.8, "highest_NQR_line_MHz": 7.42}, "Sr": {"Vzz_1e21_V_per_m2": 0.8, "asymmetry": 0.0, "isotope": "87Sr", "quadrupole_coupling_size_MHz": 5.88, "highest_NQR_line_MHz": 0.98}, "Pb": {"Vzz_1e21_V_per_m2": 2.13, "asymmetry": 0.0}, "Br": {"Vzz_1e21_V_per_m2": -10.0, "asymmetry": 1.0, "isotope": "79Br", "quadrupole_coupling_size_MHz": 74.8, "highest_NQR_line_MHz": 43.2}}}, "ground_state": {"method": "r²SCAN+rVV10", "program": "dft", "energy_above_hull_meV_per_atom": 79, "magnetic_order": "none"}, "notes_on_the_results": {"notes": ["By Löwdin's projections, Br's p orbital along the axis of Vzz holds 1.89 electrons, and the two across it 1.78 each on average. These counts move charge from anions to cations, so they compare only between sites with like neighbours, and to about 0.03 electron. In our tests an imbalance of under 0.2 electron followed the gradient poorly.", "Where the asymmetry is near 1, Vzz's sign and axis say little."]}, "run_times": {"this_property": ["r²SCAN+rVV10 single point with electric field gradients (18 atoms, 75 k-points): 15 s on 16 vCPUs (Intel Xeon).", "r²SCAN+rVV10 single point (18 atoms, 75 k-points): 22 s on 16 vCPUs (Intel Xeon).", "Together these used 9.9 vCPU-minutes."]}}